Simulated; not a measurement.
{"formula": "YGe0.233Si0.767", "space_group": "Cmcm", "property": "random alloy", "of": {"alloy": "YGe1-xSix", "x": 0.767}, "method": {"name": "r²SCAN on a special quasirandom cell of 60 atoms, at 0 K and without the entropy of mixing", "program": "The DFT code, and icet 4.0 for the arrangement", "known_error": "We have no test on such alloys, and in our tests on eight alloys of two metals, the mixing energy missed the measured or fitted one by 17 meV per atom on average, and by 48 in Cu–Au."}, "notes": ["Neither end member was found to have moments, and the cell was calculated without spin.", "The distances are means over each shared site's 2 nearest atoms.", "Our list of phases has no other structure of this formula, so none was compared."], "structure": {"cell": {"a": 4.288, "b": 10.598, "c": 3.863}, "sites": [["Y", "4c", 0, 0.1402, 0.25], [{"Ge": 0.233, "Si": 0.767}, "4c", 0, 0.4224, 0.25]], "relaxed_in": "r²SCAN", "starting_structure": "one between the relaxed YGe and YSi, both begun in the structure of YGe, which is a calculated one from the Materials Project"}, "values": {"mixing_energy_meV_per_atom": 3.3, "interaction_parameter_eV_per_shared_site": 0.037, "formation_energy_eV_per_atom": -0.915, "density_g_per_cm3": 4.82, "volume_Å3_per_atom": 21.94, "volume_above_vegards_law_percent": -0.1, "mean_nearest_neighbour_distances_Å": {"Ge–Ge": 2.65, "Ge–Si": 2.58, "Si–Si": 2.5}}, "ground_state": {"method": "r²SCAN", "program": "dft", "energy_above_hull_meV_per_atom": 3}, "notes_on_the_results": {"notes": ["The mixing energy takes the end members on the cell's own k-points, and would be 3.5 meV per atom with them on their usual meshes. In our tests on small cells of metals, the k-points left errors of up to 4 meV per atom in the mixing energy.", "The structure is the supercell's average, in YGe's symmetry, and the atoms lie up to 0.06 Å from its sites. A learned potential took the relaxation's first steps, and DFT finished it.", "The formation energy is relative to hcp Y (ferromagnetic in r²SCAN, unlike the real metal; the moments lower it by about 40 meV per atom), diamond Si and diamond Ge."]}, "run_times": {"this_property": ["r²SCAN single point, 20 runs: from 4 s (4 atoms, 420 k-points, light settings) to 14 s (8 atoms, 210 k-points, spin-polarised, light settings) on 4 vCPUs, summing to 3.1 min.", "r²SCAN single point, 7 runs: from 5 s (8 atoms, 256 k-points, spin-polarised, light settings) to 2.4 min (60 atoms, 80 k-points) on 16 vCPUs (AMD EPYC), summing to 3.2 min.", "r²SCAN relaxation, 2 runs (4 atoms, 5 steps): 6 s (448 k-points) and 10 s (400 k-points) on 4 vCPUs (AMD EPYC).", "r²SCAN relaxation, 3 runs: from 12 s (4 atoms, 2,496 k-points, 5 steps) to 1.9 min (60 atoms, 36 k-points, 4 steps) on 16 vCPUs (AMD EPYC), summing to 2.3 min.", "r²SCAN single point with band energies, 2 runs (4 atoms, 480 k-points, bands at 401 k-points): 8 to 10 s each on 4 vCPUs (AMD EPYC).", "The learned potential PET-MAD, first guess at the structure, which DFT may not use (4 atoms): 14 s on 4 vCPUs (AMD EPYC).", "The learned potential PET-MAD, relaxations of the shaken end members, with the choice of their supercell (60 atoms): 24 s on 4 vCPUs (AMD EPYC).", "icet and the learned potential PET-MAD, search for a special quasirandom structure, and its relaxation to start DFT from (60 atoms): 20 s on 4 vCPUs (AMD EPYC).", "Together these used 1.8 vCPU-hours.", "Its runs, timed or not, include those on its pure end members."]}}